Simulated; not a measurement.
{"formula": "Co3InSnS2", "space_group": "R-3m", "property": "Mössbauer parameters", "of": {"nucleus": "119Sn"}, "method": {"name": "r²SCAN", "program": "dft", "known_error": "In our tests its isomer shifts missed 27 measured ones by 0.12 mm/s on average, and its splittings were typically a quarter off, and too large for tin(II)."}, "notes": ["The parameters are for atoms at rest. Velocities are for the γ ray of 23.87 keV. The splitting has the sign of eQVzz, for the excited level's tabulated quadrupole moment Q of −132 mb (Stone, IAEA, INDC(NDS)-0833, 2021).", "The isomer shift is against CaSnO₃ or SnO₂, from the density at the nucleus by a straight line that is fitted to the measured shifts of 27 sites. How well it ranks similar crystals hasn't been tested.", "Spin–orbit coupling is left out, which can move the gradients at and beside In and Sn. In our tests it moved some heavy elements' by next to nothing, and Bi's in Bi₂Se₃ by over half.", "The remaining notes are on the crystal's structure and ground state.", "r²SCAN puts the magnetic metals Cr, Fe and Co too low in energy beside many of their compounds, so this crystal's energy above the hull may be too high."], "caution": "The crystal's structure or ground state is in some doubt; see the notes after the results.", "structure": {"cell": {"a": 5.252, "c": 13.528}, "sites": [["Co", "9d", 0.5, 0, 0.5], ["In", "3a", 0, 0, 0], ["Sn", "3b", 0, 0, 0.5], ["S", "6c", 0, 0, 0.279]], "relaxed_in": "r²SCAN", "starting_structure": "a calculated one from the Materials Project"}, "values": {"sites": {"Sn": {"isomer_shift_mm_per_s": 2.08, "quadrupole_splitting_mm_per_s": -3.52, "Vzz_1e21_V_per_m2": 42.5, "asymmetry": 0, "Vzz_axis": "along c"}}}, "ground_state": {"method": "r²SCAN", "program": "dft", "energy_above_hull_meV_per_atom": 34, "magnetic_order": "none"}, "notes_on_the_results": {"notes": ["By Löwdin's projections, Sn's valence shell holds 1.54 s and 2.53 p electrons, of which the p orbital along the axis of Vzz holds 0.56 electrons, and the two across it 0.99 each on average. These counts move charge from anions to cations, so they compare only between sites with like neighbours, and to about 0.03 electron. In our tests such counts followed large changes of a gradient, but not always those of about 10%. In a few test crystals an s electron was worth about +3.6 mm/s of shift, and a p electron −0.4.", "The remaining notes are on the crystal's structure and ground state.", "In r²SCAN, a gap as narrow as this crystal's is often half the real one, or less."]}, "run_times": {"this_property": ["r²SCAN single point with electric field gradients (7 atoms, 7×7×7 k-mesh): 8 s on 4 vCPUs (AMD EPYC).", "r²SCAN single point (7 atoms, 7×7×7 k-mesh): 11 s on 4 vCPUs (Intel Xeon).", "Together these used 76 vCPU-seconds."]}}